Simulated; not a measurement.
{"formula": "Co3O2F4", "space_group": "P-1", "property": "Bader charges", "method": {"name": "r²SCAN+U (U = 2.3 eV on Co), with Bader's analysis of the density", "program": "our DFT code", "known_error": "In our tests on over 100 crystals, our DFT code's and VASP's mean charges of an element differed by 0.01 e in the median, and by about 0.3 e at most, in perchlorates, where our DFT code's match a calculation with all the electrons."}, "notes": ["Sites are numbered by element in the order of the structure's list, and are given only where an element's atoms differ by 0.05 e or more.", "A Bader charge is not an oxidation state: in a salt it's usually smaller, and in an alloy it also counts how the atoms share the space.", "Our own script averages the atoms' charges, and gives any maximum of the density on a bond between two like atoms of a non-metal or metalloid to those atoms.", "The remaining notes are on the crystal's structure and ground state.", "In our tests on five chlorides and bromides, the gap in r²SCAN with a U was up to 1.5 eV too narrow. We have tested no fluoride, whose gap may be several eV too narrow.", "r²SCAN+U can choose the wrong magnetic order, or give one to a crystal that really has none."], "structure": {"cell": {"a": 4.642, "b": 5.612, "c": 7.612, "alpha": 86.47, "beta": 86.93, "gamma": 87.16}, "sites": [["Co", "1a", 0, 0, 0], ["Co", "1e", 0.5, 0.5, 0], ["Co", "2i", 0.0162, 0.6491, 0.3257], ["Co", "2i", 0.4686, 0.1797, 0.3448], ["O", "2i", 0.1979, 0.3589, 0.4454], ["O", "2i", 0.1831, 0.6955, 0.115], ["F", "2i", 0.2265, 0.035, 0.7532], ["F", "2i", 0.308, 0.1919, 0.1065], ["F", "2i", 0.2988, 0.8688, 0.4377], ["F", "2i", 0.3004, 0.5539, 0.7619]], "relaxed_in": "r²SCAN+U (U = 2.3 eV on Co)", "starting_structure": "a calculated one from the Materials Project"}, "values": {"mean_charges_e": {"Co": 1.71, "O": -1.06, "F": -0.76}, "charges_of_unlike_sites_e": {"Co1": 1.54, "Co2": 1.53, "Co3": 1.77, "Co4": 1.84}, "mean_basin_volumes_Å3": {"Co": 8.3, "O": 12.8, "F": 12.0}}, "ground_state": {"method": "r²SCAN+U", "program": "our DFT code", "energy_above_hull_meV_per_atom": 89, "magnetic_order": "ferrimagnetic", "kind_of_order_is_decided_in_this_method": false}, "notes_on_the_results": {"notes": ["The remaining notes are on the crystal's structure and ground state.", "Another structure of this formula, one from the Materials Project in space group Pmn2_1, lies 11 meV per atom below the crystal."]}, "run_times": {"this_property": ["Our DFT code, r²SCAN+U single point with Bader charges (18 atoms, 192 k-points, spin-polarised): 84 s on 16 vCPUs (AMD EPYC)."]}}